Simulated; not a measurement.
{"material": "amorphous Hf₅₅Nb₄₅ oxide", "nominal_atomic_percent": {"Hf": 17.05, "Nb": 13.95, "O": 68.99}, "how_its_cells_were_made": "The learned potential PET-MAD-S 1.6 cooled 6 melts of about 100 atoms (starting temperature 4300 to 4400 K) at 94 to 98 K/ps, with its pressure corrected to DFT's, to 45% of their starting temperature, and then to 300 K in a few ps. VASP, in r²SCAN+rVV10 without spin, then relaxed each glass's atoms and volume at 0 K. Springs kept the hot anions from pairing. So fast a quench leaves more disorder than a real glass has, and the composition may really crystallise or unmix.", "cell": "Number 3 of 6. One cell's values scatter about the glass's.", "atoms_in_the_cell": {"Hf": 17, "Nb": 14, "O": 69}, "structure": {"method": "A learned potential's quench, last relaxed in r²SCAN+rVV10 by our DFT code.", "cubic_cell_side_angstrom": 10.78, "positions_angstrom": {"Hf": [[0.04, 10.14, 5.09], [6.43, 0.01, 1.52], [8.85, 7.73, 5.51], [4.34, 7.69, 1.74], [2.32, 5.2, 0.24], [0.58, 2.25, 3.06], [3.56, 3.03, 8.87], [0.88, 7.93, 2.87], [4.29, 2.79, 1.78], [2.79, 10.66, 2.24], [6.61, 9.68, 4.41], [9.59, 4.64, 0.28], [5.44, 7.9, 7.35], [8.01, 10.42, 7.32], [1.05, 8.04, 10.61], [8.26, 7.41, 2.09], [0.39, 9.92, 8.31]], "Nb": [[3.12, 4.69, 3.94], [8.66, 7.26, 9.07], [1.96, 1.53, 5.77], [10.15, 5.1, 3.48], [2.28, 6.17, 7.56], [5.94, 4.76, 7.61], [7.48, 2.05, 10.16], [3.26, 7.74, 4.9], [5.14, 1.02, 7.05], [6.13, 5.41, 0.16], [0.3, 2.47, 8.83], [4.19, 9.79, 9.6], [9.52, 4.82, 7.06], [9.87, 10.15, 1.28]], "O": [[10.27, 1.04, 2.0], [3.55, 4.88, 7.9], [3.01, 8.71, 3.14], [5.42, 4.08, 9.4], [9.19, 5.58, 5.27], [0.38, 5.86, 0.18], [4.51, 3.53, 3.78], [8.22, 6.48, 0.01], [1.39, 8.33, 4.89], [8.09, 9.32, 1.45], [1.14, 5.82, 3.48], [4.63, 8.05, 9.2], [10.38, 9.55, 3.24], [5.07, 2.94, 7.21], [9.68, 2.7, 10.1], [10.28, 8.81, 6.66], [8.6, 6.73, 7.25], [4.03, 6.52, 3.49], [4.59, 0.82, 2.19], [7.12, 8.62, 6.4], [1.44, 10.66, 6.67], [3.22, 7.77, 6.97], [2.09, 9.29, 9.3], [6.5, 6.3, 8.77], [9.69, 0.47, 7.87], [7.91, 8.94, 8.8], [4.07, 1.05, 8.82], [5.77, 10.19, 10.4], [2.0, 3.14, 4.53], [7.63, 3.98, 10.6], [7.15, 0.4, 3.28], [2.29, 1.85, 1.94], [8.72, 10.0, 5.27], [6.58, 0.46, 5.99], [3.45, 3.35, 0.02], [0.56, 5.68, 7.04], [2.1, 2.53, 7.34], [2.14, 6.62, 9.38], [7.5, 7.91, 3.93], [5.12, 9.94, 7.7], [2.82, 5.85, 5.51], [8.77, 5.34, 2.13], [1.15, 0.95, 9.21], [6.28, 6.94, 1.45], [1.48, 3.81, 9.47], [3.64, 9.36, 0.69], [7.04, 1.24, 8.46], [10.1, 3.48, 4.26], [9.46, 5.21, 8.95], [4.26, 6.09, 0.23], [7.62, 4.17, 7.18], [5.7, 4.29, 1.48], [10.45, 7.86, 9.06], [2.85, 4.48, 2.1], [5.58, 9.2, 2.59], [4.81, 8.73, 5.27], [10.38, 9.95, 10.3], [1.88, 0.28, 3.98], [2.21, 7.12, 1.31], [0.01, 3.83, 1.84], [5.99, 1.95, 0.49], [1.2, 9.6, 1.39], [5.47, 6.09, 6.38], [8.24, 0.73, 0.4], [10.22, 3.11, 7.21], [0.12, 1.38, 5.08], [3.84, 0.98, 5.72], [9.82, 7.17, 3.64], [10.2, 7.96, 1.26]]}}, "density": {"method": "The volume that VASP's r²SCAN+rVV10 gave after the learned potential's quench.", "known_error": "It was 4% from the measured density (root mean square) in 45 oxide glasses and dense films.", "g_per_cm3": 7.21}, "thermal_conductivity": {"method": "Calculated by the harmonic theory of Allen and Feldman, in r²SCAN+rVV10 without spin, by our plane-wave PAW DFT code. That relaxed the cell's atoms again at its volume, to 0.003 eV/Å, and found its force constants by perturbation theory, at 500 eV and Γ. They were interpolated to 4×4×4 wavevectors, with the long-ranged forces of the Born charges. A mode's diffusivity sums its couplings to the others by the heat flux, and we gave that sum's delta function a Gaussian's standard deviation of 1.2 meV, which is four spacings of the lower half of the modes. The modes have Bose–Einstein statistics, and the structure is frozen at every temperature. Anharmonicity, the long free paths of sound waves, any electrons' heat and a film's interfaces are left out.", "known_error": "It usually reads low, and it failed its check on films. For about 55 bulk oxide glasses at room temperature, it gave a median 0.8 of the measured value, and 0.65 to 1.1 for eight in ten. About a quarter of those were measured as diffusivities, which we multiplied by our own heat capacities. For 19 oxide and nitride films the median was 0.8 too, but that range was 0.5 to 1.6, and it predicted the changes between one laboratory's films no better than assuming none. In–Zn and In–Ga–Zn oxides read 0.45 to 0.75, and no oxide of Hf or Zr could be checked. Other temperatures are nearly unchecked, and the cold values can be much lower still, as Si₃N₄'s was at 100 K.", "at_300_k_w_per_m_k": 0.808, "along_x_y_and_z_at_300_k_w_per_m_k": [0.794, 0.827, 0.805], "by_temperature_w_per_m_k": {"100 K": 0.376, "150 K": 0.531, "200 K": 0.652, "250 K": 0.742, "300 K": 0.808, "400 K": 0.894, "500 K": 0.944, "600 K": 0.974}}, "dielectric_response": {"method": "Perturbation theory in r²SCAN+rVV10 by our DFT code, on a shifted 2×2×2 mesh, with the ions' part from the harmonic modes at Γ. One soft mode can dominate that part in a cell.", "known_error": "These weren't themselves checked against measurements. In 356 oxide cells both constants were a median 2% above those of a method in VASP, whose static constant erred by about 25% against measured oxides. That one was 1.6 to 1.8 times too high for five of nine films with much La or Zr, and only 0.4 to 0.6 of the four highest measured constants, those of Nb₂O₅, SrTa₂O₆, LaLuO₃ and a bismuth borate.", "electronic_dielectric_constant": 4.7, "static_dielectric_constant": 22.6, "mean_born_charges_e": {"Hf": 5.21, "Nb": 5.92, "O": -2.48}}, "run_times": ["r²SCAN+rVV10 relaxation, perturbation theory with a field and Allen–Feldman sums in our DFT code (100 atoms): 783 s on 16 vCPUs (AMD EPYC)."]}